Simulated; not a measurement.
{"series": "Monolayers of CuInP₂S₆'s type, with Ag, X and S", "what_changes": "the element X", "about": "These values are gathered from the members' own records, and the series may have further members that aren't given here. A pair of members is compared in the methods that have both. The methods disagree on it if two put it in opposite orders, each by more than any stated margin, and it's otherwise too close to tell if one is within that margin. Signs are counted likewise. A percentage is null where the mean size is within the margin. Agreement between methods doesn't show that they're right.", "quantities": [{"quantity": "the size of the polarisation, in pC/m", "methods_and_checks": ["Plane-wave PAW DFT in VASP, for free-standing layers with static nuclei, each in its method's own structure. Any values in HSE06 or the RPA are instead single points on the r²SCAN+rVV10 structures. Each layer's type of structure is assumed, and it may never have been made in that form. The cell is hexagonal, with 10 atoms. The polar shift is the height of the mobile ion (Cu or Ag) over the middle of the chalcogens' two planes. The barrier is the top of the path over the polar form, with that form's lattice held. Polarisations, energies and gaps weren't checked against measurements. r²SCAN+rVV10's polar displacements are 21% off those measured in bulk crystals."], "members": [{"member": "AgAlP₂S₆", "r²SCAN+rVV10": 0.0, "r²SCAN": 0.0, "PBEsol": 0.0, "LDA": 0.0}, {"member": "AgBiP₂S₆", "PBEsol": 0.9, "LDA": 1.04, "r²SCAN+rVV10": 0.0, "r²SCAN": 0.0}, {"member": "AgGaP₂S₆", "r²SCAN+rVV10": 0.0, "r²SCAN": 0.0, "PBEsol": 0.0, "LDA": 0.0}, {"member": "AgLaP₂S₆", "note": "In r²SCAN+rVV10 and r²SCAN another form lies lower.", "r²SCAN+rVV10": 2.35, "r²SCAN": 1.7, "PBEsol": 2.54, "LDA": 3.18, "HSE06": 2.43}, {"member": "AgSbP₂S₆", "note": "In PBEsol and LDA another form lies lower.", "PBEsol": 0.87, "LDA": 1.38, "r²SCAN+rVV10": 0.0, "r²SCAN": 0.0}, {"member": "AgScP₂S₆", "r²SCAN+rVV10": 0.0, "r²SCAN": 0.0, "PBEsol": 0.0, "LDA": 0.0}], "agreement": {"margin": 0.1, "all methods": {"on_each_member's_sign": {"agree": 1, "disagree": 0, "too_close_to_tell": 5}, "on_each_pair's_order": {"agree": 5, "disagree": 0, "too_close_to_tell": 10}}, "r²SCAN against r²SCAN+rVV10": {"on_each_member's_sign": {"agree": 1, "disagree": 0, "too_close_to_tell": 5}, "on_each_pair's_order": {"agree": 5, "disagree": 0, "too_close_to_tell": 10}, "mean_difference": -0.108, "mean_absolute_difference_as_percent_of_the_mean_size": 27.7, "mean_absolute_difference_in_changes_between_members_as_percent_of_their_mean_size": 27.7}, "PBEsol against r²SCAN+rVV10": {"on_each_member's_sign": {"agree": 1, "disagree": 0, "too_close_to_tell": 5}, "on_each_pair's_order": {"agree": 5, "disagree": 0, "too_close_to_tell": 10}, "mean_difference": 0.327, "mean_absolute_difference_as_percent_of_the_mean_size": 83.4, "mean_absolute_difference_in_changes_between_members_as_percent_of_their_mean_size": 62.1}, "LDA against r²SCAN+rVV10": {"on_each_member's_sign": {"agree": 1, "disagree": 0, "too_close_to_tell": 5}, "on_each_pair's_order": {"agree": 5, "disagree": 0, "too_close_to_tell": 10}, "mean_difference": 0.542, "mean_absolute_difference_as_percent_of_the_mean_size": 138.3, "mean_absolute_difference_in_changes_between_members_as_percent_of_their_mean_size": 92.3}}}, {"quantity": "the energy with no polar shift over the polar form's, on that form's lattice, in meV per cell", "methods_and_checks": ["Plane-wave PAW DFT in VASP, for free-standing layers with static nuclei, each in its method's own structure. Any values in HSE06 or the RPA are instead single points on the r²SCAN+rVV10 structures. Each layer's type of structure is assumed, and it may never have been made in that form. The cell is hexagonal, with 10 atoms. The polar shift is the height of the mobile ion (Cu or Ag) over the middle of the chalcogens' two planes. The barrier is the top of the path over the polar form, with that form's lattice held. Polarisations, energies and gaps weren't checked against measurements. r²SCAN+rVV10's polar displacements are 21% off those measured in bulk crystals."], "members": [{"member": "AgAlP₂S₆", "r²SCAN+rVV10": -0.01, "r²SCAN": -0.04, "PBEsol": 0.0, "LDA": 0.0}, {"member": "AgBiP₂S₆", "r²SCAN+rVV10": -0.3, "r²SCAN": -0.02, "PBEsol": 9.3, "LDA": 27.77}, {"member": "AgGaP₂S₆", "r²SCAN+rVV10": 0.0, "r²SCAN": -0.02, "PBEsol": 0.0, "LDA": 0.0}, {"member": "AgLaP₂S₆", "note": "In r²SCAN+rVV10 and r²SCAN another form lies lower.", "r²SCAN+rVV10": 120.38, "r²SCAN": 105.02, "PBEsol": 190.22, "LDA": 249.04, "HSE06": 155.84}, {"member": "AgSbP₂S₆", "note": "In PBEsol and LDA another form lies lower.", "r²SCAN+rVV10": 0.0, "r²SCAN": -0.02, "PBEsol": 1.6, "LDA": 14.93}, {"member": "AgScP₂S₆", "r²SCAN+rVV10": -0.01, "r²SCAN": 0.07, "PBEsol": 0.0, "LDA": 0.0}], "agreement": {"margin": 0.5, "all methods": {"on_each_member's_sign": {"agree": 1, "disagree": 0, "too_close_to_tell": 5}, "on_each_pair's_order": {"agree": 5, "disagree": 0, "too_close_to_tell": 10}}, "r²SCAN against r²SCAN+rVV10": {"on_each_member's_sign": {"agree": 1, "disagree": 0, "too_close_to_tell": 5}, "on_each_pair's_order": {"agree": 5, "disagree": 0, "too_close_to_tell": 10}, "mean_difference": -2.51, "mean_absolute_difference_as_percent_of_the_mean_size": 13.1, "mean_absolute_difference_in_changes_between_members_as_percent_of_their_mean_size": 13.0}, "PBEsol against r²SCAN+rVV10": {"on_each_member's_sign": {"agree": 1, "disagree": 0, "too_close_to_tell": 5}, "on_each_pair's_order": {"agree": 5, "disagree": 0, "too_close_to_tell": 10}, "mean_difference": 13.5, "mean_absolute_difference_as_percent_of_the_mean_size": 67.2, "mean_absolute_difference_in_changes_between_members_as_percent_of_their_mean_size": 62.9}, "LDA against r²SCAN+rVV10": {"on_each_member's_sign": {"agree": 1, "disagree": 0, "too_close_to_tell": 5}, "on_each_pair's_order": {"agree": 5, "disagree": 0, "too_close_to_tell": 10}, "mean_difference": 28.6, "mean_absolute_difference_as_percent_of_the_mean_size": 142.2, "mean_absolute_difference_in_changes_between_members_as_percent_of_their_mean_size": 123.0}}}, {"quantity": "the polar shift, in Å", "methods_and_checks": ["Plane-wave PAW DFT in VASP, for free-standing layers with static nuclei, each in its method's own structure. Any values in HSE06 or the RPA are instead single points on the r²SCAN+rVV10 structures. Each layer's type of structure is assumed, and it may never have been made in that form. The cell is hexagonal, with 10 atoms. The polar shift is the height of the mobile ion (Cu or Ag) over the middle of the chalcogens' two planes. The barrier is the top of the path over the polar form, with that form's lattice held. Polarisations, energies and gaps weren't checked against measurements. r²SCAN+rVV10's polar displacements are 21% off those measured in bulk crystals."], "members": [{"member": "AgAlP₂S₆", "r²SCAN+rVV10": 0.004, "r²SCAN": 0.001, "PBEsol": 0.0, "LDA": 0.001}, {"member": "AgBiP₂S₆", "r²SCAN": 0.002, "PBEsol": 0.486, "LDA": 0.61}, {"member": "AgGaP₂S₆", "r²SCAN+rVV10": -0.002, "r²SCAN": 0.001, "PBEsol": 0.001, "LDA": 0.0}, {"member": "AgLaP₂S₆", "note": "In r²SCAN+rVV10 and r²SCAN another form lies lower.", "r²SCAN+rVV10": 0.886, "r²SCAN": 0.965, "PBEsol": 0.932, "LDA": 0.92}, {"member": "AgSbP₂S₆", "note": "In PBEsol and LDA another form lies lower.", "r²SCAN+rVV10": 0.001, "r²SCAN": 0.003, "PBEsol": 0.283, "LDA": 0.459}, {"member": "AgScP₂S₆", "r²SCAN+rVV10": 0.003, "r²SCAN": -0.001, "PBEsol": -0.002, "LDA": 0.001}], "agreement": {"margin": 0.01, "all methods": {"on_each_member's_sign": {"agree": 1, "disagree": 0, "too_close_to_tell": 5}, "on_each_pair's_order": {"agree": 5, "disagree": 0, "too_close_to_tell": 10}}, "PBEsol against r²SCAN": {"on_each_member's_sign": {"agree": 1, "disagree": 0, "too_close_to_tell": 5}, "on_each_pair's_order": {"agree": 5, "disagree": 0, "too_close_to_tell": 10}, "mean_difference": 0.122, "mean_absolute_difference_as_percent_of_the_mean_size": 82.1, "mean_absolute_difference_in_changes_between_members_as_percent_of_their_mean_size": 70.9}, "LDA against r²SCAN": {"on_each_member's_sign": {"agree": 1, "disagree": 0, "too_close_to_tell": 5}, "on_each_pair's_order": {"agree": 5, "disagree": 0, "too_close_to_tell": 10}, "mean_difference": 0.17, "mean_absolute_difference_as_percent_of_the_mean_size": 114.3, "mean_absolute_difference_in_changes_between_members_as_percent_of_their_mean_size": 95.9}, "r²SCAN+rVV10 against r²SCAN": {"on_each_member's_sign": {"agree": 1, "disagree": 0, "too_close_to_tell": 4}, "on_each_pair's_order": {"agree": 4, "disagree": 0, "too_close_to_tell": 6}, "mean_difference": -0.0154, "mean_absolute_difference_as_percent_of_the_mean_size": 9.4, "mean_absolute_difference_in_changes_between_members_as_percent_of_their_mean_size": 8.9}}}, {"quantity": "the gap, in eV", "methods_and_checks": ["Plane-wave PAW DFT in VASP, for free-standing layers with static nuclei, each in its method's own structure. Any values in HSE06 or the RPA are instead single points on the r²SCAN+rVV10 structures. Each layer's type of structure is assumed, and it may never have been made in that form. The cell is hexagonal, with 10 atoms. The polar shift is the height of the mobile ion (Cu or Ag) over the middle of the chalcogens' two planes. The barrier is the top of the path over the polar form, with that form's lattice held. Polarisations, energies and gaps weren't checked against measurements. r²SCAN+rVV10's polar displacements are 21% off those measured in bulk crystals."], "members": [{"member": "AgAlP₂S₆", "r²SCAN+rVV10": 2.485, "r²SCAN": 2.466, "PBEsol": 2.035, "PBEsol with spin–orbit coupling": 2.029, "LDA": 2.034, "HSE06": 3.174}, {"member": "AgBiP₂S₆", "r²SCAN+rVV10": 2.228, "r²SCAN": 2.237, "PBEsol": 1.981, "LDA": 1.983, "HSE06": 2.789}, {"member": "AgGaP₂S₆", "r²SCAN+rVV10": 1.707, "r²SCAN": 1.688, "PBEsol": 1.388, "PBEsol with spin–orbit coupling": 1.379, "LDA": 1.375, "HSE06": 2.406}, {"member": "AgLaP₂S₆", "note": "In r²SCAN+rVV10 and r²SCAN another form lies lower.", "r²SCAN+rVV10": 2.696, "r²SCAN": 2.749, "PBEsol": 2.335, "PBEsol with spin–orbit coupling": 2.323, "LDA": 2.306, "HSE06": 3.376}, {"member": "AgSbP₂S₆", "note": "In PBEsol and LDA another form lies lower.", "r²SCAN+rVV10": 1.918, "r²SCAN": 1.942, "PBEsol": 1.651, "PBEsol with spin–orbit coupling": 1.549, "LDA": 1.648, "HSE06": 2.402}, {"member": "AgScP₂S₆", "r²SCAN+rVV10": 2.251, "r²SCAN": 2.288, "PBEsol": 1.881, "PBEsol with spin–orbit coupling": 1.873, "LDA": 1.783, "HSE06": 3.062}], "agreement": {"margin": 0.02, "all methods": {"on_each_member's_sign": {"agree": 6, "disagree": 0}, "on_each_pair's_order": {"agree": 13, "disagree": 1, "too_close_to_tell": 1}}, "r²SCAN against r²SCAN+rVV10": {"on_each_member's_sign": {"agree": 6, "disagree": 0}, "on_each_pair's_order": {"agree": 15, "disagree": 0}, "mean_difference": 0.0142, "mean_absolute_difference_as_percent_of_the_mean_size": 1.2, "mean_absolute_difference_in_changes_between_members_as_percent_of_their_mean_size": 8.1}, "PBEsol against r²SCAN+rVV10": {"on_each_member's_sign": {"agree": 6, "disagree": 0}, "on_each_pair's_order": {"agree": 14, "disagree": 1}, "mean_difference": -0.336, "mean_absolute_difference_as_percent_of_the_mean_size": 15.2, "mean_absolute_difference_in_changes_between_members_as_percent_of_their_mean_size": 20.5}, "LDA against r²SCAN+rVV10": {"on_each_member's_sign": {"agree": 6, "disagree": 0}, "on_each_pair's_order": {"agree": 14, "disagree": 1}, "mean_difference": -0.359, "mean_absolute_difference_as_percent_of_the_mean_size": 16.2, "mean_absolute_difference_in_changes_between_members_as_percent_of_their_mean_size": 25.7}, "HSE06 against r²SCAN+rVV10": {"on_each_member's_sign": {"agree": 6, "disagree": 0}, "on_each_pair's_order": {"agree": 14, "disagree": 0, "too_close_to_tell": 1}, "mean_difference": 0.654, "mean_absolute_difference_as_percent_of_the_mean_size": 29.5, "mean_absolute_difference_in_changes_between_members_as_percent_of_their_mean_size": 30.9}, "PBEsol with spin–orbit coupling against r²SCAN+rVV10": {"on_each_member's_sign": {"agree": 5, "disagree": 0}, "on_each_pair's_order": {"agree": 10, "disagree": 0}, "mean_difference": -0.381, "mean_absolute_difference_as_percent_of_the_mean_size": 17.2, "mean_absolute_difference_in_changes_between_members_as_percent_of_their_mean_size": 10.4}}}, {"quantity": "the barrier to uniform reversal with the lattice held, in meV per cell", "methods_and_checks": ["Plane-wave PAW DFT in VASP, for free-standing layers with static nuclei, each in its method's own structure. Any values in HSE06 or the RPA are instead single points on the r²SCAN+rVV10 structures. Each layer's type of structure is assumed, and it may never have been made in that form. The cell is hexagonal, with 10 atoms. The polar shift is the height of the mobile ion (Cu or Ag) over the middle of the chalcogens' two planes. The barrier is the top of the path over the polar form, with that form's lattice held. Polarisations, energies and gaps weren't checked against measurements. r²SCAN+rVV10's polar displacements are 21% off those measured in bulk crystals."], "members": [{"member": "AgBiP₂S₆", "PBEsol": 9.3, "LDA": 27.77}, {"member": "AgLaP₂S₆", "note": "In r²SCAN+rVV10 and r²SCAN another form lies lower.", "r²SCAN+rVV10": 120.38, "r²SCAN": 105.02, "PBEsol": 190.22, "LDA": 249.04, "HSE06": 155.84}, {"member": "AgSbP₂S₆", "note": "In PBEsol and LDA another form lies lower.", "PBEsol": 1.6, "LDA": 14.93}], "agreement": {"margin": 0.5, "all methods": {"on_each_member's_sign": {"agree": 3, "disagree": 0}, "on_each_pair's_order": {"agree": 3, "disagree": 0}}, "LDA against PBEsol": {"on_each_member's_sign": {"agree": 3, "disagree": 0}, "on_each_pair's_order": {"agree": 3, "disagree": 0}, "mean_difference": 30.2, "mean_absolute_difference_as_percent_of_the_mean_size": 45.1, "mean_absolute_difference_in_changes_between_members_as_percent_of_their_mean_size": 24.1}}}]}